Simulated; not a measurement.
{"formula": "MgSb6S8I4", "space_group": "P-1", "property": "relaxed structure and formation energy", "method": {"name": "r²SCAN+rVV10", "program": "our DFT code", "known_error": "On layered crystals in our tests, it missed measured formation enthalpies by 0.08 eV per atom and volumes by 1.9% on average. Its competing phases and elements may have used any of our builds. Put on one zero, their energies agreed within 0.13 meV per atom in nine of ten, but about one magnetic run in fifty ended in another state."}, "notes": ["A learned potential took the relaxation's first steps, and DFT finished it. No distortion of lower symmetry was looked for, except any that an order of spins or orbitals brings, so the crystal may be unstable against one.", "The values with spin–orbit coupling rest on a further run, with no atom moved. All the others leave it out. In our tests on six compounds, our DFT code and VASP differed by 0.01 eV per atom on average in the coupling's effect on the formation energy.", "The hull is built from a list of measured and predicted phases of these elements, in the same method. Most of those were relaxed by a learned potential and then loosely by DFT, which in a few left the potential's cell as it was.", "A label such as Sb1 counts that element's sites, in the structure's order.", "Our list of phases has no other structure of this formula, so none was compared.", "The gap in r²SCAN+rVV10 is typically 20 to 30% too narrow, by our tests.", "With spin–orbit coupling a gap in r²SCAN+rVV10 is usually too narrow, so it needn't be nearer the real one than the gap without."], "values": {"formation_energy_eV_per_atom": -0.502, "energy_above_hull_meV_per_atom": 0, "cohesive_energy_eV_per_atom": 3.08, "band_gap_eV": 1.72, "gap_is_direct": false, "least_direct_gap_eV": 1.83, "density_g_per_cm3": 4.68, "volume_Å3_per_atom": 28.34, "magnetic_order": "none", "formation_energy_with_spin_orbit_eV_per_atom": -0.491, "band_gap_with_spin_orbit_eV": 1.6, "least_direct_gap_with_spin_orbit_eV": 1.67, "dimensions_of_bonding": 2, "is_polar": false, "nearest_neighbours_Å": {"Sb–S": 2.47, "Mg–S": 2.6, "Sb–I": 3.03}, "neighbours": {"Mg": "6 S (2 at 2.60, 2 at 2.64 and 2 at 2.66 Å) [MgS₆ octahedron, angles 84 to 96°]", "Sb1": "3 S (1 at 2.47, 1 at 2.58 and 1 at 2.59 Å) and 2 I at 3.30 and 3.32 Å [1 more I at 3.76 Å]", "Sb2": "4 S (3 at 2.49 to 2.63 and 1 at 3.27 Å), 2 I at 3.15 and 3.60 Å and 3 Sb (1 at 3.59, 1 at 3.69 and 1 at 3.72 Å) [1 more S at 3.92 Å]", "Sb3": "4 S (3 at 2.49 to 2.72 and 1 at 3.19 Å), 2 I at 3.03 and 3.77 Å, 3 Sb (1 at 3.59, 1 at 3.75 and 1 at 3.77 Å) and 1 Mg at 3.75 Å [2 more I at 4.19 to 4.20 Å]", "S1": "3 Sb (1 at 2.49, 1 at 2.59 and 1 at 3.27 Å) and 1 Mg at 2.64 Å", "S2": "3 Sb (1 at 2.49, 1 at 2.58 and 1 at 3.19 Å) and 1 Mg at 2.66 Å", "S3": "3 Sb (1 at 2.47, 1 at 2.63 and 1 at 2.72 Å)", "S4": "2 Sb at 2.54 Å and 1 Mg at 2.60 Å", "I1": "2 Sb at 3.03 and 3.30 Å (88° apart)", "I2": "4 Sb at 3.15 to 3.77 Å"}, "shortest_distances_of_other_pairs_Å": {"Mg–Sb": 3.68}, "lowest_mixture_of_other_formulas": [{"formula": "SbSI", "space_group": "Pnma", "share_of_atoms": 0.632, "formation_energy_eV_per_atom": -0.379, "structure_is_from": "the Materials Project"}, {"formula": "Sb2S3", "space_group": "Pnma", "share_of_atoms": 0.263, "formation_energy_eV_per_atom": -0.319, "structure_is_from": "the Materials Project"}, {"formula": "MgS", "space_group": "Fm-3m", "share_of_atoms": 0.105, "formation_energy_eV_per_atom": -1.699, "structure_is_from": "the Materials Project"}], "energy_above_that_mixture_meV_per_atom": 0}, "structure": {"cell": {"a": 7.366, "b": 8.777, "c": 8.829, "alpha": 89.66, "beta": 108.52, "gamma": 95.7}, "sites": [["Mg", "1a", 0, 0, 0], ["Sb", "2i", 0.2211, 0.2896, 0.7905], ["Sb", "2i", 0.2389, 0.9315, 0.4324], ["Sb", "2i", 0.2447, 0.6465, 0.1437], ["S", "2i", 0.0862, 0.0049, 0.7318], ["S", "2i", 0.0841, 0.3025, 0.025], ["S", "2i", 0.0918, 0.6429, 0.3868], ["S", "2i", 0.3358, 0.9334, 0.1808], ["I", "2i", 0.3487, 0.6619, 0.8384], ["I", "2i", 0.3535, 0.2882, 0.4649]], "relaxed_in": "r²SCAN+rVV10", "before_relaxation": {"source": "a guess, made by putting other elements into another crystal's structure, and relaxing or resizing it with learned potentials", "space_group": "P-1", "cell": {"a": 7.542, "b": 8.93, "c": 8.974, "alpha": 90.18, "beta": 108.76, "gamma": 95.57}, "sites": [["Mg", "1a", 0, 0, 0], ["Sb", "2i", 0.2149, 0.2867, 0.7929], ["Sb", "2i", 0.2351, 0.934, 0.4277], ["Sb", "2i", 0.2394, 0.652, 0.1416], ["S", "2i", 0.0842, 0.0048, 0.7337], ["S", "2i", 0.0837, 0.2999, 0.0252], ["S", "2i", 0.0907, 0.6482, 0.3818], ["S", "2i", 0.3288, 0.9338, 0.1803], ["I", "2i", 0.343, 0.6551, 0.8396], ["I", "2i", 0.351, 0.2841, 0.4725]]}}, "notes_on_the_results": {"notes": ["Through its 6 S, Mg shares edges with 6 Sb, and corners with 4 Sb. Through its 3 S and 2 I, Sb1 shares edges with 1 Mg and 4 Sb, and corners with 2 Sb (Sb–I–Sb 64 to 105°). Through its 4 S and 2 I, Sb2 shares a face with 1 Sb, edges with 1 Mg and 4 Sb, and corners with 1 Mg and 2 Sb (Sb–I–Sb 105 to 106°). Through its 4 S and 2 I, Sb3 shares a face with 1 Sb, edges with 1 Mg and 3 Sb, and corners with 1 Mg and 2 Sb (Sb–I–Sb 64 to 106°).", "The strongest bonds, judged by their lengths, form layers, and the shortest contact between those is Sb–I at 3.60 Å.", "The formation energy is relative to hcp Mg, rhombohedral Sb, orthorhombic S₈ and solid I₂.", "The relaxed crystal is itself among the listed phases, one built by analogy with a form of CdSb₆S₈I₄.", "No moments survive from a start with parallel spins.", "The band gap is indirect, from a point near k = (−0.09, 0.43, 0.34) to the zone-boundary point k = (0, 0.5, −0.5). At their nearest, the two edges' k-points lie 0.17 Å⁻¹ apart. The least direct gap lies at the zone-boundary point k = (0, 0.5, −0.5). Here k is in the reciprocal axes of the conventional cell."]}, "run_times": {"relaxation_and_ground_state": ["The learned potential PET-MAD, first guess at the structure, which DFT may not use (19 atoms): 11 s on 4 vCPUs (Intel Xeon).", "Our DFT code, r²SCAN+rVV10 single point (19 atoms, 3×3×3 k-mesh, spin-polarised): 23 s on 16 vCPUs (Intel Xeon).", "Our DFT code, r²SCAN+rVV10 single point (19 atoms, 12 k-points): 18 s on 4 vCPUs (Intel Xeon).", "Our DFT code, r²SCAN+rVV10 relaxation, 2 runs (19 atoms): 16 s (72 k-points, 2 steps) and 42 s (3×3×3 k-mesh, 10 steps) on 16 vCPUs.", "Our DFT code, r²SCAN+rVV10 single point with band energies, 3 runs (19 atoms, 3×3×3 k-mesh): from 16 s (bands at 60 k-points) to 30 s (bands at 107 k-points) on 16 vCPUs, summing to 64 s.", "Our DFT code, r²SCAN+rVV10+SOC single point with band energies, 2 runs (19 atoms, 12 k-points): 22 s (bands at 15 k-points) and 40 s (with a search for the band edges over many further k-points) on 16 vCPUs (Intel Xeon).", "Together these used 57 vCPU-minutes."]}}